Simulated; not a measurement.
{"material": "amorphous Ti₄₁W₂₄Nb₁₉Zn₁₆ oxide", "family": "optical oxide films and glasses", "design": {"base": "Ti", "second": "Zn", "second_percent": 16, "third": "Nb", "third_percent": 19, "fourth": "W", "fourth_percent": 24}, "nominal_atomic_percent": {"Nb": 5.98, "O": 68.5, "Ti": 12.91, "W": 7.56, "Zn": 5.04}, "method": "One cell of this glass, which learned potentials quenched from the melt and DFT then relaxed. One cell's values scatter about the glass's. Springs kept the hot anions from pairing. So fast a quench leaves more disorder than a real glass has, and the composition may really crystallise or unmix. VASP then calculated the cells in r²SCAN+rVV10 at one k-point, without spin. A cell counts as relaxed if no force is over 0.15 eV/Å. A learned potential proposes how the ions follow a strain or a field, and directions in which it slides are pinned. That can leave one cell's modulus a fifth too high. The moduli are Voigt's averages, an upper bound. Neighbours are counted within 1.32 times the cation's usual distance to its three nearest anions, and their means are over the cations. The mean bond length averages each kind of bond's median. The formation energy is from the elements' crystals and molecules, whose runs had their own cutoff and k-meshes, with no correction. The electrons' responses are plain r²SCAN's. The spectrum is of independent electrons on a finer mesh, with the empty bands raised by HSE06's shift. Tauc's line is fitted where α is 30,000 to 200,000 per cm, and no gap is given where it ends well below the cells' lowest transitions. The index is at 633 nm, from ε∞ in a finite field, with that spectrum's dispersion.", "check_against_measurements": {"summary": "Against measurements on dense films and bulk glasses of oxides and oxynitrides, this method's mean error, and its root-mean-square error in a change, were: density 1% low and 5% (45 cases); Young's modulus 18% low and 21% (29 cases); index 1% high and 3% (34 cases); dielectric constant κ 3% low and 37% (76 cases); Tauc gap 13% low and 23% (31 cases, and 1 with no value). Over amorphous materials of all sorts, they were 1% high and 2% for 50 bond lengths, and 1% high and 13% for 53 coordination numbers. No formation energy or thermal conductivity was compared.", "properties": {"density": {"bar": "met", "least_change_taken_as_resolved": "12%"}, "Young's modulus": {"bar": "missed, with an error in a change of 21% (23% among films), against a bar of 11% and 64% for predicting no change", "least_change_taken_as_resolved": "26%"}, "refractive index": {"bar": "missed, with an error in a change of 4.1% among films, against a bar of 3.5% and 19% for predicting no change", "least_change_taken_as_resolved": "7%"}, "dielectric constant κ": {"bar": "missed, with an error in a change of 37% (45% among films), against a bar of 15% and 90% for predicting no change", "least_change_taken_as_resolved": "57%"}, "Tauc gap": {"bar": "missed, with an error in a change of 23%, against a bar of 9% and 39% for predicting no change", "least_change_taken_as_resolved": "26%"}, "mean bond length": {"bar": "missed, with an error in a change of 2.7% among films, against a bar of 2% and 22% for predicting no change", "least_change_taken_as_resolved": "4%"}, "mean coordination number": {"bar": "missed, with an error in a change of 13% (15% among films), against a bar of 10% and 69% for predicting no change", "least_change_taken_as_resolved": "17%"}}}, "atoms_in_the_cell": {"Nb": 6, "O": 70, "Ti": 13, "W": 8, "Zn": 5}, "density_g_per_cm3": 5.077, "youngs_modulus_gpa": 68.695, "mean_coordination": 5.125, "mean_bond_length_angstrom": 1.92, "formation_energy_ev_per_atom": -2.693, "static_dielectric_constant": 21.681, "refractive_index": 2.185, "tauc_gap_ev": 4.19, "bulk_modulus_gpa": 57.862, "shear_modulus_gpa": 26.378, "electronic_dielectric_constant": 4.512, "hse06_gap_between_levels_at_gamma_ev": 4.142, "failures": [], "structure_from_the_learned_potential": {"cubic_cell_side_angstrom": 11.07, "positions_angstrom": {"Nb": [[10.365, 9.786, 5.766], [7.197, 8.753, 2.074], [3.825, 1.991, 7.555], [0.218, 4.226, 4.118], [8.83, 2.223, 8.495], [4.027, 9.042, 3.441]], "O": [[3.466, 10.065, 1.85], [8.249, 9.277, 0.687], [8.166, 0.767, 0.182], [6.133, 9.957, 7.402], [0.952, 10.591, 6.529], [3.713, 4.005, 0.478], [3.455, 8.864, 7.589], [5.313, 2.329, 4.114], [3.375, 0.962, 11.064], [6.013, 10.242, 10.15], [4.32, 10.861, 4.165], [5.685, 8.263, 3.844], [9.837, 0.091, 4.631], [0.484, 6.24, 3.289], [1.427, 3.674, 5.309], [3.348, 1.691, 5.89], [4.743, 4.759, 5.506], [8.418, 3.72, 1.486], [10.511, 7.162, 10.164], [2.757, 8.465, 4.611], [6.621, 4.926, 0.026], [9.846, 1.268, 2.062], [7.766, 0.556, 8.673], [5.532, 2.774, 7.415], [6.981, 0.234, 5.271], [1.322, 0.664, 3.595], [5.588, 7.953, 9.023], [2.851, 3.792, 7.779], [0.706, 5.461, 7.802], [7.809, 2.915, 9.845], [4.351, 6.814, 0.04], [2.182, 6.949, 9.519], [6.426, 4.97, 2.988], [8.358, 8.372, 3.457], [3.341, 2.42, 2.273], [7.655, 1.54, 3.264], [7.225, 6.178, 5.691], [0.955, 3.78, 10.004], [7.717, 3.573, 5.138], [10.82, 9.448, 2.64], [8.716, 9.184, 9.075], [1.752, 6.355, 5.684], [0.961, 0.134, 0.879], [8.464, 1.594, 6.641], [1.646, 8.584, 0.573], [1.815, 5.65, 0.91], [7.862, 6.73, 9.723], [4.139, 0.329, 8.343], [5.058, 2.613, 9.879], [6.584, 7.139, 1.213], [3.603, 9.429, 10.146], [7.873, 3.993, 7.743], [10.337, 1.204, 9.297], [9.339, 6.357, 7.456], [10.062, 2.827, 4.349], [8.963, 6.265, 1.941], [10.448, 3.15, 7.694], [9.841, 10.725, 7.431], [1.169, 10.14, 9.287], [6.293, 10.385, 2.424], [10.725, 8.065, 5.043], [5.997, 2.037, 1.316], [11.02, 8.155, 7.574], [0.802, 3.587, 2.424], [10.082, 5.343, 5.329], [3.21, 7.517, 2.378], [1.611, 1.691, 8.139], [2.888, 5.089, 3.453], [8.463, 9.199, 6.149], [5.497, 5.313, 8.858]], "Ti": [[7.696, 10.745, 6.954], [5.943, 3.978, 4.568], [2.491, 4.103, 1.984], [8.079, 1.908, 1.491], [2.58, 10.273, 0.362], [7.719, 10.395, 10.241], [5.932, 6.527, 10.139], [8.652, 1.818, 4.817], [0.04, 6.682, 6.378], [2.153, 6.787, 3.768], [6.281, 3.711, 8.867], [8.389, 5.051, 6.274], [5.991, 0.599, 3.83]], "W": [[2.563, 7.071, 0.166], [1.005, 3.783, 8.309], [7.495, 5.325, 1.589], [0.097, 0.108, 2.442], [4.725, 9.542, 8.633], [0.457, 0.251, 8.21], [4.417, 2.325, 0.508], [9.313, 7.47, 8.989]], "Zn": [[1.735, 8.359, 8.3], [2.951, 4.794, 5.997], [3.101, 1.406, 3.975], [10.141, 7.588, 3.002], [7.268, 7.976, 5.09]]}}, "structure_relaxed_by_dft": {"cubic_cell_side_angstrom": 11.025, "positions_angstrom": {"Nb": [[10.402, 9.742, 5.763], [7.146, 8.691, 2.024], [3.899, 2.021, 7.639], [0.396, 4.301, 4.196], [8.794, 2.247, 8.422], [3.983, 8.998, 3.432]], "O": [[3.428, 10.007, 1.854], [8.184, 9.171, 0.617], [8.204, 0.717, 0.196], [6.129, 9.912, 7.394], [1.003, 10.586, 6.533], [3.589, 3.957, 0.397], [3.503, 8.759, 7.604], [5.206, 2.259, 4.077], [3.348, 0.921, 10.966], [5.936, 10.342, 10.152], [4.313, 10.776, 4.165], [5.656, 8.221, 3.776], [9.85, 0.12, 4.632], [0.43, 6.261, 3.17], [1.464, 3.506, 5.408], [3.425, 1.692, 5.974], [4.763, 4.749, 5.425], [8.411, 3.712, 1.399], [10.497, 7.264, 10.121], [2.695, 8.363, 4.58], [6.5, 4.807, 11.004], [9.77, 1.302, 2.148], [7.754, 0.572, 8.624], [5.608, 2.761, 7.387], [6.964, 0.148, 5.229], [1.366, 0.692, 3.637], [5.695, 7.992, 9.114], [2.911, 3.818, 7.805], [0.741, 5.475, 7.76], [7.782, 2.872, 9.82], [4.274, 6.699, 0.004], [2.109, 6.92, 9.473], [6.373, 4.882, 2.915], [8.321, 8.41, 3.414], [3.297, 2.375, 2.209], [7.581, 1.632, 3.26], [7.22, 6.231, 5.685], [0.953, 3.795, 9.988], [7.668, 3.592, 5.106], [10.808, 9.452, 2.657], [8.562, 9.123, 8.958], [1.622, 6.115, 5.488], [0.959, 0.206, 0.912], [8.462, 1.599, 6.572], [1.572, 8.558, 0.61], [1.738, 5.624, 0.903], [7.886, 6.595, 9.788], [4.094, 0.289, 8.37], [4.94, 2.618, 9.753], [6.503, 7.064, 1.147], [3.59, 9.29, 10.168], [7.871, 4.012, 7.729], [10.303, 1.22, 9.28], [9.32, 6.353, 7.43], [10.08, 2.916, 4.407], [8.849, 6.271, 1.944], [10.434, 3.163, 7.681], [9.841, 10.682, 7.423], [1.198, 10.123, 9.309], [6.298, 10.358, 2.362], [10.71, 8.029, 5.008], [5.981, 2.053, 1.231], [11.009, 8.177, 7.495], [0.7, 3.511, 2.459], [10.044, 5.327, 5.306], [3.208, 7.44, 2.327], [1.634, 1.727, 8.158], [2.665, 4.936, 3.436], [8.496, 9.161, 6.119], [5.497, 5.341, 8.753]], "Ti": [[7.708, 10.691, 6.925], [5.915, 3.88, 4.495], [2.348, 4.003, 1.893], [8.029, 1.912, 1.462], [2.528, 10.207, 0.353], [7.66, 10.372, 10.18], [5.874, 6.491, 10.127], [8.742, 1.836, 4.741], [0.008, 6.654, 6.373], [2.095, 6.75, 3.66], [6.277, 3.741, 8.883], [8.335, 5.04, 6.211], [5.998, 0.552, 3.805]], "W": [[2.499, 7.047, 0.162], [1.048, 3.787, 8.286], [7.431, 5.277, 1.519], [0.112, 0.167, 2.489], [4.736, 9.527, 8.648], [0.476, 0.285, 8.221], [4.356, 2.3, 0.475], [9.232, 7.434, 8.982]], "Zn": [[1.74, 8.376, 8.284], [2.989, 4.7, 5.962], [3.137, 1.439, 4.052], [10.074, 7.603, 2.954], [7.242, 8.014, 5.057]]}}, "run_times": ["melt and quench on the learned potential PET-MAD-S 1.6 (with VASP's single points, to correct its pressure), 6 runs (98 to 102 atoms): 6,781 to 11,551 s each on 4 vCPUs (AMD EPYC).", "r²SCAN+rVV10 relaxation in VASP, 6 runs (98 to 102 atoms): 754 to 3,618 s each on 16 vCPUs (AMD EPYC, Intel Xeon).", "r²SCAN response to a field in VASP, 4 runs (98 to 102 atoms): 2,570 to 4,045 s each on 16 vCPUs (AMD EPYC, Intel Xeon).", "r²SCAN+rVV10 force constants in VASP, 4 runs (98 to 102 atoms): 1,115 to 1,502 s each on 16 vCPUs (AMD EPYC, Intel Xeon).", "r²SCAN+rVV10 elastic constants in VASP, 6 runs (98 to 102 atoms): 1,902 to 3,545 s each on 16 vCPUs (AMD EPYC, Intel Xeon).", "HSE06 levels in VASP, 4 runs (98 to 102 atoms): 341 to 551 s each on 16 vCPUs (AMD EPYC, Intel Xeon).", "r²SCAN optical spectrum in VASP, 4 runs (98 to 102 atoms): 688 to 2,369 s each on 16 vCPUs (AMD EPYC, Intel Xeon).", "r²SCAN response to a field in VASP (again, by damped steps, as the Born charges had missed their sum rule) (98 atoms): 3,026 s on 16 vCPUs (Intel Xeon)."]}